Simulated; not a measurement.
{"formula": "Na3As", "space_group": "P6_3/mmc", "property": "point defect", "of": {"defect": "interstitial Na"}, "method": {"name": "HSE06 supercell at one k-point, with the atoms held where r²SCAN left them after a search in PBEsol, and corrected for its size", "program": "VASP 6.6.1, with our DFT code for the band gap and the permittivities, and pydefect 0.10.1 for the correction"}, "notes": ["Charges from +1 to −1 were calculated, in a supercell of 48 atoms whose images lie 10.1 Å apart. There, at one mean-value k-point, away from Γ, VASP relaxed ten defect structures with PBEsol, and then, with r²SCAN, the best at each charge that the defect held. A relaxation stops, often at its first step in the second functional, once it is predicted to gain under 4 meV more in the first or 8 meV in the second, and that gain is counted. One that runs out of steps may have up to 50 meV left. The size correction (after Kumagai and Oba) uses a static permittivity of 12.2 to 13.4 by axis.", "Only its likeliest places were calculated, so a lower one may have been missed. Only the nearest neighbours are listed, so longer bonds may be left out.", "A shallow level's depth isn't the hybrid's own, since the model takes its mass and permittivity from the study in r²SCAN."], "caution": "Some of these results are doubtful; see the notes after them.", "values": {"host_band_gap_eV": 0.74, "stable_charges": [1, 0], "transition_levels": [{"charges": "+1/0", "above_valence_band_eV": 0.74, "below_conduction_band_eV": 0.0, "kind": "shallow donor"}]}, "structure": {"cell": {"a": 5.04, "c": 8.976}, "sites": [["Na", "2b", 0, 0, 0.25], ["Na", "4f", "1/3", "2/3", 0.5808], ["As", "2c", "1/3", "2/3", 0.25]], "relaxed_in": "r²SCAN", "starting_structure": "a calculated one from the Materials Project"}, "ground_state": {"method": "r²SCAN", "program": "our DFT code", "energy_above_hull_meV_per_atom": 0, "magnetic_order": "none"}, "notes_on_the_results": {"notes": ["VASP then ran HSE06 on two of the defect's structures and on the perfect cell, with the atoms held. Those are the states that were stable in r²SCAN or might become so, and the hybrid hasn't tested any other charge. The valence-band top is the perfect cell's highest level, moved by r²SCAN's step from its k-point to the true top, and the gap of 0.7 eV is HSE06's by our DFT code.", "As the Fermi level rises through the gap, the defect's charge goes from +1 to 0. (+1/0) is shallow: no deeper state of its electron was found, and a hydrogen-like model with a calculated band mass of 0.12 free-electron masses binds it by under 0.01 eV. No negative state was found to be stable in the gap.", "Counting from the valence-band top, the study from r²SCAN's energies, in the same gap, has (+1/0) shallow, under 0.01 eV from the conduction-band bottom by a hydrogen-like model.", "At a charge of +1, it has 8 Na at 2.80 to 3.30 Å and 2 As at 3.19 to 3.24 Å, and one Na atom has moved 1.0 Å away from it.", "At a charge of −1 at least one starting structure didn't settle, or rearranged the whole cell, and is left out.", "The remaining notes are on the crystal's structure and ground state.", "At its size, the gap in r²SCAN is typically 20 to 40% too narrow, by our tests, and can be under half the real one."], "on_the_method": {"known_error": "This sort of defect wasn't checked systematically, but donors' levels deeper than 0.1 eV were 0.3 eV from measured ones on average, and anion vacancies' 0.5 eV."}}, "run_times": {"this_property": ["Our DFT code, r²SCAN single point (8 atoms, 75 k-points): 5 s on 4 vCPUs (Intel Xeon).", "Our DFT code, HSE06 single point with band energies (8 atoms, 81 k-points, bands at 1 k-point): 29 s on 16 vCPUs (Intel Xeon).", "Our DFT code, r²SCAN single point with band energies (8 atoms, 144 k-points, bands at 4 k-points): 8 s on 4 vCPUs (Intel Xeon).", "Our DFT code, r²SCAN DFPT Γ-point phonons, permittivity and Born charges with their ground state (8 atoms, 320 k-points, further k-points of its own for the field's response): 54 s on 16 vCPUs (Intel Xeon).", "pydefect, finite-size charge corrections, 10 runs: 2 to 3 s each on 4 vCPUs (AMD EPYC), summing to 23 s.", "Its runs, timed or not, include those on the perfect crystal, and the semilocal search for the defect's structures."]}}